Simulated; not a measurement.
{"formula": "La2Ir3GaGe4", "space_group": "P-4m2", "property": "Mössbauer parameters", "of": {"nucleus": "193Ir"}, "method": {"name": "r²SCAN", "program": "dft", "known_error": "These runs use's own PAW data, which differ from the ground state's."}, "notes": ["Spin–orbit coupling is left out, which can move the gradients at and beside Ir. In our tests it moved some heavy elements' by next to nothing, and Bi's in Bi₂Se₃ by over half."], "values": {"sites": {"Ir1": {"isomer_shift_mm_per_s": -0.46, "quadrupole_splitting_mm_per_s": -1.13, "Vzz_1e21_V_per_m2": -7.33, "asymmetry": 0, "Vzz_axis": "along c"}, "Ir2": {"isomer_shift_mm_per_s": 0.57, "quadrupole_splitting_mm_per_s": 0.61, "Vzz_1e21_V_per_m2": 3.75, "asymmetry": 0.58, "Vzz_axis": "at right angles to c"}}, "mean_isomer_shift_mm_per_s": 0.22}, "structure": {"cell": {"a": 4.342, "c": 10.156}, "sites": [["La", "2g", 0, 0.5, 0.2546], ["Ir", "1a", 0, 0, 0], ["Ir", "2g", 0, 0.5, 0.6202], ["Ga", "1b", 0.5, 0.5, 0], ["Ge", "1c", 0.5, 0.5, 0.5], ["Ge", "1d", 0, 0, 0.5], ["Ge", "2g", 0, 0.5, 0.8605]], "relaxed_in": "r²SCAN", "starting_structure": "a calculated one from the Alexandria database"}, "ground_state": {"method": "r²SCAN", "program": "dft", "energy_above_hull_meV_per_atom": 79, "magnetic_order": "none"}, "notes_on_the_results": {"notes": ["The parameters are for atoms at rest. Velocities are for the γ ray of 73 keV. The splitting has the sign of eQVzz, for the ground level's tabulated quadrupole moment Q of +751 mb (Stone, IAEA, INDC(NDS)-0833, 2021). A site's number counts its element's sites in the structure's order.", "By Löwdin's projections in the DFT code, Ir1's d orbitals hold 8.17 electrons, and dxy + dx²−y² − (dxz + dyz)/2 − dz² is +0.01, with z along the axis of Vzz; Ir2's d orbitals hold 8.11 electrons, and dxy + dx²−y² − (dxz + dyz)/2 − dz² is +0.04, with z along the axis of Vzz. These counts move charge from anions to cations, so they compare only between sites with like neighbours, and to about 0.03 electron. A positive imbalance makes Vzz more positive, but uneven p orbitals, which aren't counted, often outweigh it.", "The isomer shift is against Ir metal, from the density at the nucleus by a straight line that is fitted to the measured shifts of 7 sites. So few sites make the known error itself unsure, and five of them are complex ions, which we calculated in salts of our own choice."]}, "run_times": {"this_property": ["r²SCAN single point with electric field gradients (10 atoms, 2,048 k-points): 2.6 min on 4 vCPUs (Intel Xeon).", "r²SCAN single point with electric field gradients on a coarser k-mesh as a check (10 atoms, 968 k-points): 94 s on 4 vCPUs (Intel Xeon).", "r²SCAN single point (10 atoms, 486 k-points): 48 s on 4 vCPUs (AMD EPYC).", "Together these used 20 vCPU-minutes."]}}